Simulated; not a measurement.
{"formula": "V2Fe3Ge2", "space_group": "R3m", "property": "surface energy and band edges", "of": {"face": "(0 1 -1 2)", "terminations": ["half a plane of Fe, with 2 V at 0.80 Å beneath it as cut", "half a plane of Fe, with 2 Ge at 0.80 Å beneath it as cut"]}, "method": {"name": "r²SCAN on a slab, with HSE06 for the band edges that are marked so", "program": "dft", "known_error": "In our tests on ten faces, ionisation energies were on average 0.4 eV off in HSE06 and 0.8 in r²SCAN, and up to 1.1 and 1.7 too low (MgO), and seven faces' affinities 0.3 and 0.4 eV off on average, and up to 0.9 and 1.2; the surface energy is untested."}, "notes": ["The slab has no spin, so any moment that Fe would take up at the face is left out.", "The band edges given are the crystal's own.", "The surface stress is rough: in our test on one face of a metal, it went from 0.8 to 1.9 N/m with the mesh and the thickness.", "The cut leaves half of one plane on each side, and a face that ends in a whole plane can have very different values.", "The slab's two sides differ, so its energy and stress are their means, and any pair of numbers is in the order of the terminations.", "The slab is bare and stoichiometric. A learned potential (PET-OMat) chose its cut and starting positions, from which r²SCAN relaxed it, with its middle held. A reconstruction may have been missed.", "The remaining notes are on the crystal's structure and ground state.", "r²SCAN puts the magnetic metals Cr, Fe and Co too low in energy beside many of their compounds, so one that has been made can seem unstable, most of all where that element is among its competing phases.", "In an intermetallic compound, boride, carbide or silicide of a transition metal, the gap in r²SCAN can be too wide as well as too narrow."], "caution": "Some of these results are doubtful; see the notes after them.", "values": {"mean_surface_energy_J_per_m2": 2.79, "ionisation_energy_eV": [4.23, 4.94], "electron_affinity_eV": [3.77, 4.48], "ionisation_energy_hse06_eV": [4.49, 5.19], "electron_affinity_hse06_eV": [3.23, 3.94], "work_function_eV": [4.05, 4.76], "mean_tensile_surface_stress_averaged_over_directions_N_per_m": 1.4, "outer_atoms_move_out_from_slab_middle_A": [{"Fe": -0.15}, {"Fe": -0.39}]}, "structure": {"cell": {"a": 3.95, "c": 19.142}, "sites": [["V", "3a", 0, 0, 0], ["V", "3a", 0, 0, 0.4904], ["Fe", "3a", 0, 0, 0.1226], ["Fe", "3a", 0, 0, 0.6177], ["Fe", "3a", 0, 0, 0.8707], ["Ge", "3a", 0, 0, 0.2522], ["Ge", "3a", 0, 0, 0.7414]], "relaxed_in": "r²SCAN", "starting_structure": "a calculated one from the Open Quantum Materials Database", "slab": {"atoms": 84, "thickness_A": 19.3, "surface_cell": {"a": 6.78, "b": 7.9, "gamma": 90.0}}}, "ground_state": {"method": "r²SCAN", "program": "dft", "energy_above_hull_meV_per_atom": 86, "magnetic_order": "none"}, "notes_on_the_results": {"notes": ["The slab has no gap, because its faces have states of their own or charge passes between them. Moments or a larger reconstruction could open a gap and lower the energy.", "HSE06 was run on a mesh that is coarse for a slab with no gap, so its band edges are less sure.", "The cut breaks 22.4 V–Ge (2.69 to 2.92 Å), 14.9 Fe–Ge (2.36 to 2.47 Å) and 14.9 V–Fe (2.37 to 2.48 Å) bonds per nm², besides 11.2 Fe–Fe (2.75 to 2.76 Å) contacts, for the two new faces together.", "Another cut of this face gives 2.75 J/m², as the mean of its two sides."]}, "run_times": {"this_property": ["The learned potential PET-OMat, first guess at the structure, which DFT may not use (7 atoms): 11 s on 4 vCPUs (AMD EPYC).", "The learned potential PET-OMat, screening and relaxations of candidate slabs, 4 runs (at most 128 atoms): from 54 s (1 face) to 2.2 min (14 faces) on 16 vCPUs, summing to 5.1 min.", "r²SCAN single point, 13 runs: from 16 s (7 atoms, 384 k-points) to 2.1 min (7 atoms, 2,352 k-points) on 4 vCPUs, summing to 12 min.", "r²SCAN single point, 26 runs: from 18 s (21 atoms, 196 k-points, cell with vacuum) to 4.5 min (84 atoms, 56 k-points, cell with vacuum) on 16 vCPUs, summing to 49 min.", "r²SCAN relaxation in a fixed cell, 15 runs (cell with vacuum): from 26 s (28 atoms, 24 k-points, 7 steps) to 6.8 min (84 atoms, 30 k-points, 6 steps) on 16 vCPUs, summing to 34 min.", "HSE06 single point with band energies (7 atoms, 196 k-points, bands at 4 k-points): 28 s on 16 vCPUs (AMD EPYC).", "r²SCAN single point with band energies, 2 runs (7 atoms, bands at 1 k-point): 7 s (196 k-points) and 8 s (256 k-points) on 4 vCPUs (AMD EPYC).", "HSE06 single point, 5 runs (cell with vacuum): from 3.0 min (28 atoms, 18 k-points) to 5.5 min (56 atoms, 9 k-points) on 16 vCPUs (AMD EPYC), summing to 22 min.", "Together these used 30 vCPU-hours.", "These runs were for 6 cuts of its faces together."]}}